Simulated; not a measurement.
{"property": "capture of carriers at a defect's level", "host": "α-Al₂O₃", "formula": "Al2O3", "space_group": "R-3c", "defect": "C on a site of Al next to C on a site of O", "symbol": "C_Al–C_O", "level": "(-1/-2)", "method": "Every value is calculated by DFT, and not measured, in our plane-wave PAW DFT code. Each is under its method's name: the screened hybrid HSE06; DD-r²SCAN, which is r²SCAN with a share of 1/ε∞ = 0.322 of unscreened exact exchange; the middle-range hybrid HISS; or plain r²SCAN, whose gap is too narrow. The cell has 190 sites, on r²SCAN's lattice, with one mean-value k-point and smooth cutoffs centred on 510 eV (HSE06 and HISS) and 540 eV (DD-r²SCAN and r²SCAN). Each charge's start came from a search of many sites, shapes and spins in r²SCAN and HSE06, on an earlier build. HSE06 relaxed those starts. To find two states that a downhill path joins, one charge's structure is then given the other charge and relaxed. Each method relaxed both states at those spins, and followed each along the line through the minima, with closed shells kept unpolarised. Lower electronic states were searched for at both minima's structures, and not at the other points. The points take a looser SCF tolerance than the default, which moved a test's energy by under 0.2 meV. Where the carrier leaves its orbital on the defect, the difference of the two curves is extended as a straight line. Levels have Kumagai and Oba's correction (Phys. Rev. B 89, 195205), and count from that method's own band edges. The ions beyond the cell are added, as a second vibration that a point charge displaces, to the relaxation energies, Huang–Rhys factors, light, barriers and cross-sections. Cross-sections follow Alkauskas, Yan and Van de Walle (Phys. Rev. B 90, 075202), on each method's anharmonic curves. All take HSE06's electron–phonon coupling with the bands within 26 meV of the edge, uncorrected for the cell's charge, and a point charge's Sommerfeld factor at HSE06's harmonic mean mass. That analysis is by our own code. There is no spin–orbit coupling, dispersion term, vibrational entropy or narrowing of the gap by vibrations.", "lab_check": {"result": "This kind missed most of the marks that were set before it was compared with measurements. Only its levels passed. The figures are HSE06's, mostly for Si, Ge and GaN, and no gate oxide or silicon nitride was checked.", "levels": "Passed in HSE06 and DD-r²SCAN, and missed in the other two. 55 of 57 were found, and missed by 0.13 eV on average (10% of the gap), and by up to 0.67. DD-r²SCAN's missed by 0.13, HISS's by 0.18 and r²SCAN's by 0.28. Differences within a host missed by 0.14 eV, which is 90% of their mean size, though those over 0.2 eV had the right sign in 93% of pairs. The only three in oxides (Ga₂O₃ and ZnO) were all about 0.4 eV too shallow (34 to 71% of their depth). HSE06's gaps of GaN and AlN are 8% too narrow, and the other hybrids' 5 to 16% too wide. Oxides' gaps may be further off.", "relaxation_energies": "Missed. 20 were too large by 0.17 eV on average (53% of the measured mean), as an offset and not a factor, and the other hybrids' were larger still. In GaN about 0.07 eV of that comes from how the measured ones are defined. Changes within a host were good to 28%, and those over 0.1 eV had the right sign in 96% of pairs. Ten phonon energies were 37% too low, largely as they leave out the ions beyond the cell.", "light": "Missed. All 16 energies were too low, by 0.45 eV on average (17%; DD-r²SCAN's missed by 12% and HISS's by 11%) and by up to 1.3 in ZnO, though changes over 0.2 eV within a host all had the right sign. Ten widths in GaN were within 11% on average, but their order was unreliable.", "cross_sections": "Missed badly. 30 of 44 got a value. The 16 that release under three times their relaxation energy were off by a median factor of 10, and by up to 10⁵. The other 14 were off by a median factor of about 6,000, and by up to 10¹⁰ or more, nearly all too low, as were all 7 at attractive centres.", "barriers": "Missed. The cross-sections' own had a value for only 11, which missed by 0.02 eV on average, or as much as their size. Of the 16 classical barriers on the curves, 8 were under 0.1 eV, and the rest were 0.12 to 2.3 eV. So a high barrier or a small cross-section here doesn't show that the real capture is slow."}, "known_error": "A random sample, of 69 levels of 25 defects, was repeated in HSE06 in a cell about twice as large, at one k-point. In gaps over 2 eV the levels moved by 0.3% of the gap on average, the relaxation energies by 1.5% of their mean and the barriers by 5% of theirs. In narrower gaps those were 1.3%, 7% and 27%, the last mostly in a few cases. Cross-sections typically moved under twofold, but at worst by over 10⁵ (in Ge). By the later, fuller set of those repeats, about one in nine distances between the minima, and one in seven Huang–Rhys factors, moved by 10% or more. Searching 26 crossings in all coordinates changed their barriers by about 20% of their mean, and lowered 5 by over 0.1 eV. In a small cell, VASP's HSE06 repeated 172 sums of the two relaxation energies to 0.3% of their mean in the wider gaps, and to 0.5% in the narrower. In one more it ended in another electronic state, and was 55% higher. A barrier that rests on an extended curve is rough. Searching 61 defects again, with three times the random moves, found a lower state at 7 of their 183 stable charges (4%).", "definitions": "Q is the mass-weighted distance along the straight line from the higher charge's minimum (x = 0) to the lower's (x = 1). A charge's relaxation energy is its energy at the other's structure above its own minimum. Its phonon energy is from the cell's curvature along Q about that minimum, and its Huang–Rhys factor counts the phonons in its relaxation. A barrier on the curves is the least classical energy at which the two states meet, with the carrier at its band's edge. Tunnelling or a crossing off the line can make a real activation energy far lower, and a repulsive centre's field adds to it. Marcus's is (released − λ)²/4λ, for the mean relaxation energy λ, where the two are within twofold. A capture is inverted if it releases more than the final charge's relaxation energy. Light's energies are vertical ones, between the level and that band's edge. They're given where they lie in the gap and both charges keep the carrier on the defect, and don't show that it glows. A width is at half height, for a Gaussian. It takes one vibration along the line for all those in the cell, and so is narrower than they would give wherever soft and stiff ones both take part. A cross-section is for direct capture by many phonons alone, into one final structure, and is the coefficient over √(3kT/m), with the density-of-states mass. It leaves out capture through excited or hydrogen-like states, other vibrations, Auger capture and light, so a real one can be far larger. The carrier is taken to be in its band, though many oxides trap holes by themselves. A host's atom between the sites, with an empty site beside it, has sometimes just swung aside by about 1 Å, with its bonds whole. A small v is a vacancy.", "notes_with_values_in_HSE06_unless_they_name_another_method": ["Some of these results are doubtful; see the notes after them."], "band_gap_eV": {"HSE06": 8.11, "DD-r²SCAN": 10.15, "HISS": 9.45, "r²SCAN": 7.15}, "level_above_valence_band_eV": {"HSE06": 6.97, "DD-r²SCAN": 8.02, "HISS": 7.67, "r²SCAN": 5.49}, "distance_between_the_minima_u½Å": {"HSE06": 1.53, "DD-r²SCAN": 1.49, "HISS": 1.43, "r²SCAN": 3.2}, "longest_move_of_an_atom_Å": {"HSE06": 0.26, "DD-r²SCAN": 0.25, "HISS": 0.23, "r²SCAN": 0.51}, "part_of_each_relaxation_energy_from_ions_beyond_the_cell_eV": 0.39, "states": [{"charge": -1, "net_spin_μB": 0, "structure_in_HSE06": "One C lies 0.89 Å from a 6-fold site of Al, with 1 C at 1.32 Å and 2 O at 1.41 to 1.43 Å. One C lies on a 4-fold site of O, with 1 C at 1.32 Å, 3 Al at 1.94 to 2.08 Å and 2 O at 2.41 to 2.43 Å. Those two atoms are 1.32 Å apart.", "relaxation_energy_eV": {"HSE06": 2.01, "DD-r²SCAN": 2.1, "HISS": 2.0, "r²SCAN": 2.16}, "phonon_energy_meV": {"HSE06": 77, "DD-r²SCAN": 81, "HISS": 81, "r²SCAN": 81}, "Huang_Rhys_factor": {"HSE06": 25.0, "DD-r²SCAN": 25.0, "HISS": 24.0, "r²SCAN": 26.0}}, {"charge": -2, "net_spin_μB": 1, "structure_in_HSE06": "One C lies between the sites, with 1 C at 1.38 Å and 2 O at 1.52 to 1.53 Å. One C lies on a 4-fold site of O, with 1 C at 1.38 Å and 3 Al at 1.91 to 2.01 Å. A 6-fold site of Al is empty, 1.15 Å from the C and 1.67 Å from the C. Those two atoms are 1.38 Å apart.", "relaxation_energy_eV": {"HSE06": 1.45, "DD-r²SCAN": 1.54, "HISS": 1.51, "r²SCAN": 2.08}, "phonon_energy_meV": {"HSE06": 71, "DD-r²SCAN": 75, "HISS": 76, "r²SCAN": 54}, "Huang_Rhys_factor": {"HSE06": 19.0, "DD-r²SCAN": 19.0, "HISS": 18.0, "r²SCAN": 35.0}}], "electron_capture": {"reaction": "C_Al–C_O(-1) + e⁻ → C_Al–C_O(-2)", "centre": "repulsive", "energy_released_eV": {"HSE06": 1.14, "DD-r²SCAN": 2.13, "HISS": 1.78, "r²SCAN": 1.66}, "barrier_on_the_curves_eV": {"HSE06": 0.03, "HISS": 0.02, "r²SCAN": 0.08}, "Marcus's_barrier_eV": {"HSE06": 0.05, "DD-r²SCAN": 0.01, "HISS": 0.0, "r²SCAN": 0.03}, "emitted_light_eV": {"DD-r²SCAN": 0.59, "HISS": 0.27}, "absorbed_light_that_frees_the_carrier_eV": {"HSE06": 3.15, "DD-r²SCAN": 4.23, "HISS": 3.77, "r²SCAN": 3.81}, "doubts_on_the_cross_section": "The coupling along the line is very weak, as it is where symmetry forbids it, so other vibrations, or a band just past the edge, may carry the capture.", "direct_multiphonon_cross_section_at_300_K_cm²": {"HSE06": 1.6e-19, "DD-r²SCAN": 5e-20, "HISS": 1.8e-19}, "its_range_among_the_hybrids_in_decades": 0.6, "in_HSE06": {"coupling_eV_per_u½Å": 0.0032, "coupling_taken_at": "C_Al–C_O(-2)", "Sommerfeld_factor_at_300_K": 0.011, "coefficient_at_300_K_cm³_per_s": 3e-12, "cross_section_cm²": {"150 K": 4.4e-20, "450 K": 2.8e-19}, "its_activation_energy_near_300_K_eV": 0.04}}, "hole_capture": {"reaction": "C_Al–C_O(-2) + h⁺ → C_Al–C_O(-1)", "centre": "attractive", "energy_released_eV": {"HSE06": 6.97, "DD-r²SCAN": 8.02, "HISS": 7.67, "r²SCAN": 5.49}, "barrier_on_the_curves_eV": {"HSE06": "over 2.5", "DD-r²SCAN": "over 2.5", "HISS": "over 2.5", "r²SCAN": "over 2.5"}, "Marcus's_barrier_eV": {"HSE06": "over 2.5", "DD-r²SCAN": "over 2.5", "HISS": "over 2.5", "r²SCAN": 1.35}, "emitted_light_eV": {"HSE06": 4.96, "DD-r²SCAN": 5.92, "HISS": 5.67, "r²SCAN": 3.34}, "its_width_at_0_K_eV": {"HSE06": 0.96, "DD-r²SCAN": 1.0, "HISS": 0.99, "r²SCAN": 0.62}, "absorbed_light_that_frees_the_carrier_eV": {"DD-r²SCAN": 9.56, "HISS": 9.18}, "doubts_on_the_cross_section": "In HSE06 the capture releases over three times its relaxation energy, where one vibration gives far too little, and other routes usually take over. An attractive centre often captures much faster through its hydrogen-like states.", "direct_multiphonon_cross_section_at_300_K_cm²": {"HSE06": "under 1e-24", "DD-r²SCAN": "under 1e-24", "HISS": "under 1e-24"}, "in_HSE06": {"coupling_eV_per_u½Å": 0.018, "coupling_taken_at": "C_Al–C_O(-1)", "Sommerfeld_factor_at_300_K": 31.0}}, "agreement_between_methods": {"the_level_lies": {"in the gap's upper half": "HSE06, DD-r²SCAN, HISS and r²SCAN"}, "the_lower_barrier_on_the_curves_is": {"the electron's": "HSE06, DD-r²SCAN, HISS and r²SCAN"}, "the_electron's_capture_is": {"not inverted": "HSE06 and r²SCAN", "inverted": "DD-r²SCAN and HISS"}, "the_hole's_capture_is": {"inverted": "HSE06, DD-r²SCAN, HISS and r²SCAN"}, "range_of_λ_among_the_hybrids_as_percent_of_its_mean": 5}, "atoms_in_HSE06": {"orbital_that_takes_the_carrier": "By Löwdin's projections at x = 0.5 and one k-point, which can make like atoms differ, it has 44% on C1 (mostly p), 22% on C2 (mostly p) and 7% on Al3 (mostly p), and 1% on the half of the atoms that is furthest from the defect.", "bonds_and_near_distances_that_change_most_Å_from_-1_to_-2": ["O1–Al5 2.199 → 2.074", "O1–C1 1.412 → 1.521", "O2–C1 1.428 → 1.532", "Al3–C2 2.083 → 1.980", "Al7–O2 2.092 → 2.005", "O1–Al6 2.158 → 2.075"], "columns": "atom | place at x = 0, in Å from the defect's middle | move to x = 1, in Å | moments at x = 0 and 1, in μB | Bader charges likewise", "nearest_atoms": ["C1 | 0.66 0.03 -0.01 | -0.01 0.00 0.26 | 0.00 0.40 | 0.74 0.41", "C2 | -0.66 -0.03 0.01 | -0.05 -0.03 -0.02 | 0.00 0.17 | -1.21 -1.63", "O1 | 1.39 1.23 0.03 | 0.01 0.10 0.00 | 0.00 0.07 | -1.44 -1.43", "O2 | 1.50 -1.12 0.00 | 0.06 -0.06 0.03 | 0.00 0.06 | -1.44 -1.44", "Al1 | -1.66 1.45 0.77 | 0.00 -0.03 -0.01 | 0.00 0.02 | 2.54 2.54", "Al2 | -1.66 -1.33 1.26 | 0.00 0.03 -0.01 | 0.00 0.04 | 2.57 2.55", "Al3 | -1.51 -1.33 -1.38 | 0.04 0.06 0.00 | 0.00 0.05 | 2.57 2.55", "Al4 | 0.70 0.03 2.99 | 0.00 0.00 -0.11 | 0.00 0.04 | 2.58 2.58", "Al5 | 0.65 2.70 -1.43 | 0.01 -0.06 0.03 | 0.00 0.01 | 2.59 2.59", "Al6 | 0.68 2.80 1.32 | 0.01 -0.01 -0.01 | 0.00 0.01 | 2.58 2.58", "Al7 | 3.12 -1.33 1.31 | -0.02 -0.01 -0.01 | 0.00 0.01 | 2.58 2.58"]}, "curves_in_HSE06": {"columns": "x | Q in u½Å | the cell's energy in eV above its own minimum, of C_Al–C_O(-1) | of C_Al–C_O(-2). Brackets mark a point that the curve leaves out, as one charge's electrons are changing their state there or before it, and a dash one that wasn't obtained.", "points": ["-1.26 | -1.93 | 2.595 | –", "-0.92 | -1.41 | 1.397 | (3.106)", "-0.60 | -0.92 | 0.600 | (2.242)", "-0.29 | -0.45 | 0.141 | 1.586", "0.00 | 0.00 | 0.000 | 1.054", "0.25 | 0.38 | 0.103 | 0.650", "0.50 | 0.77 | 0.412 | 0.315", "0.75 | 1.15 | 0.920 | 0.084", "1.00 | 1.53 | 1.618 | 0.000", "1.33 | 2.03 | 2.797 | 0.159", "1.63 | 2.50 | 4.136 | 0.605", "1.96 | 3.00 | 5.775 | 1.391", "2.31 | 3.55 | 7.761 | 2.574"]}, "host_crystal": {"primitive_cell_Å": ["-4.7596 0.0000 0.0000", "2.3798 -4.1219 0.0000", "-2.3798 1.3740 4.3321"], "supercell_matrix": [[-2, -3, -1], [0, 2, -1], [3, 0, -1]], "nearest_image_Å": 12.7, "means_over_directions_in_r²SCAN": {"optical_permittivity": 3.1, "static_permittivity": 10.1, "mean_longitudinal_optical_phonon_meV": 108}, "masses_of_one_band_and_valley_in_HSE06": {"electron": {"density_of_states": 0.38, "harmonic_mean": 0.38}, "hole": {"density_of_states": 2.1, "harmonic_mean": 0.9}}}, "notes_on_the_results": {"notes_with_values_in_HSE06_unless_they_name_another_method": ["This C_Al–C_O(-2) lies 0.62 eV above the lowest that was found at that charge, and so is metastable. The level between the two charges' lowest states is at 6.36 eV from the valence band's edge.", "In C_Al–C_O(-2), C has left its site.", "C_Al–C_O(-2) is never the lowest charge (a negative U), by at least 0.64 eV: -1 and -3 are equal at 5.72 eV from the valence band's edge.", "In r²SCAN an atom ended over 0.25 Å from its start, so the values are for another structure than HSE06's."]}, "run_times": ["HSE06 relaxation and search for lower electronic states in our DFT code, 4 runs (190 atoms): 19 to 34 s each on one H100.", "HSE06 in our DFT code: both charges' relaxations, the points of both curves, and the searches for lower electronic states (190 atoms): 155 s on one H100.", "HSE06 relaxation of the perfect supercell, and band edges in the primitive cell, in our DFT code (190 atoms): 22 s on one H200.", "HSE06 electron–phonon couplings with the band edges in our DFT code (190 atoms): 100 s on one H100.", "DD-r²SCAN in our DFT code: both charges' relaxations, the points of both curves, and the searches for lower electronic states (190 atoms): 211 s on one H100.", "DD-r²SCAN relaxation of the perfect supercell, and band edges in the primitive cell, in our DFT code (190 atoms): 14 s on one H200.", "HISS in our DFT code: both charges' relaxations, the points of both curves, and the searches for lower electronic states (190 atoms): 228 s on one H100.", "HISS relaxation of the perfect supercell, and band edges in the primitive cell, in our DFT code (190 atoms): 28 s on one H200.", "r²SCAN in our DFT code: both charges' relaxations, the points of both curves, and the searches for lower electronic states (190 atoms): 729 s on 32 vCPUs (Intel Xeon 6975P-C).", "r²SCAN relaxation of the perfect supercell, and band edges in the primitive cell, in our DFT code (190 atoms): 12 s on 32 vCPUs (AMD EPYC)."]}